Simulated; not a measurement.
{"formula": "La4SbAs2S", "space_group": "Imma", "property": "electric field gradients and quadrupole couplings", "method": {"name": "r²SCAN+rVV10", "program": "dft", "known_error": "In our tests on 74 crystals, 83 quadrupole couplings of various elements lay typically 10% from the measured ones, and within 25% four times in five, though small ones can be far off."}, "notes": ["The gradients are for atoms at rest. Vzz is the tensor's principal value of largest size. A coupling is the size of eQVzz/h, for the isotope's tabulated quadrupole moment Q (Stone, IAEA, INDC(NDS)-0833, 2021). A site's number counts its element's sites in the structure's order.", "Spin–orbit coupling is left out, which can move the gradients at and beside Sb. In our tests it moved some heavy elements' by next to nothing, and Bi's in Bi₂Se₃ by over half."], "caution": "Some of these results are doubtful; see the notes after them.", "structure": {"cell": {"a": 8.751, "b": 8.791, "c": 12.388}, "sites": [["La", "8h", 0, 0.0101, 0.7498], ["La", "8i", 0.2488, 0.25, 0.9949], ["Sb", "4c", 0.25, 0.25, 0.25], ["As", "4a", 0, 0, 0], ["As", "4d", 0.25, 0.25, 0.75], ["S", "4b", 0, 0, 0.5]], "relaxed_in": "r²SCAN+rVV10", "starting_structure": "a calculated one from the Alexandria database"}, "values": {"sites": {"La1": {"Vzz_1e21_V_per_m2": 5.59, "asymmetry": 0.05, "isotope": "139La", "quadrupole_coupling_size_MHz": 27.9, "highest_NQR_line_MHz": 5.97}, "La2": {"Vzz_1e21_V_per_m2": -6.06, "asymmetry": 0.12, "isotope": "139La", "quadrupole_coupling_size_MHz": 30.2, "highest_NQR_line_MHz": 6.46}, "Sb": {"Vzz_1e21_V_per_m2": 1.23, "asymmetry": 0.79, "isotope": "121Sb", "quadrupole_coupling_size_MHz": 16.2, "highest_NQR_line_MHz": 4.43}, "As1": {"Vzz_1e21_V_per_m2": 0.69, "asymmetry": 0.42, "Vzz_axis": "along a", "isotope": "75As", "quadrupole_coupling_size_MHz": 5.15, "highest_NQR_line_MHz": 2.65}, "As2": {"Vzz_1e21_V_per_m2": 1.08, "asymmetry": 0.33, "Vzz_axis": "at 42° to its shortest bond (to La)", "isotope": "75As", "quadrupole_coupling_size_MHz": 8.09, "highest_NQR_line_MHz": 4.12}, "S": {"Vzz_1e21_V_per_m2": 0.81, "asymmetry": 0.63, "isotope": "33S", "quadrupole_coupling_size_MHz": 1.37, "highest_NQR_line_MHz": 0.727}}}, "ground_state": {"method": "r²SCAN+rVV10", "program": "dft", "energy_above_hull_meV_per_atom": 34, "magnetic_order": "none"}, "notes_on_the_results": {"notes": ["At As2, a coarser mesh of k-points changes the gradient by 7%.", "By Löwdin's projections, As1's p orbital along the axis of Vzz holds 1.33 electrons, and the two across it 1.32 each on average; As2's p orbital along the axis of Vzz holds 1.32 electrons, and the two across it 1.32 each on average. These counts move charge from anions to cations, so they compare only between sites with like neighbours, and to about 0.03 electron. In our tests an imbalance of under 0.2 electron followed the gradient poorly.", "At La1, La2, Sb and S, a coarser mesh of k-points may change the gradient by up to a quarter, or by 0.04 × 10²¹ V/m² where it is small."]}, "run_times": {"this_property": ["r²SCAN+rVV10 single point with electric field gradients, 2 runs (16 atoms): 19 s (192 k-points) and 27 s (400 k-points) on 16 vCPUs (AMD EPYC).", "r²SCAN+rVV10 single point (16 atoms, 192 k-points): 21 s on 16 vCPUs (AMD EPYC).", "Together these used 18 vCPU-minutes."]}}